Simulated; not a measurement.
{"material": "amorphous Hf₅₄Ti₃₃La₁₃ oxide", "family": "amorphous high-κ oxides", "design": {"base": "Hf", "second": "Ti", "second_percent": 33, "third": "La", "third_percent": 13, "fourth": null, "fourth_percent": 0, "nitrogen": 0}, "nominal_atomic_percent": {"Hf": 18.4, "La": 4.43, "O": 65.93, "Ti": 11.24}, "method": "One cell of this glass, which learned potentials quenched from the melt and DFT then relaxed. One cell's values scatter about the glass's. Springs kept the hot anions from pairing. So fast a quench leaves more disorder than a real glass has, and the composition may really crystallise or unmix. VASP then calculated the cells in r²SCAN+rVV10 at one k-point, without spin. A cell counts as relaxed if no force is over 0.15 eV/Å. A learned potential proposes how the ions follow a strain or a field, and directions in which it slides are pinned. That can leave one cell's modulus a fifth too high. The moduli are Voigt's averages, an upper bound. Neighbours are counted within 1.32 times the cation's usual distance to its three nearest anions, and their means are over the cations. The mean bond length averages each kind of bond's median. The formation energy is from the elements' crystals and molecules, whose runs had their own cutoff and k-meshes, with no correction. The electrons' responses are plain r²SCAN's. The spectrum is of independent electrons on a finer mesh, with the empty bands raised by HSE06's shift. Tauc's line is fitted where α is 30,000 to 200,000 per cm, and no gap is given where it ends well below the cells' lowest transitions. The index is at 633 nm, from ε∞ in a finite field, with that spectrum's dispersion.", "check_against_measurements": {"summary": "Against measurements on dense films and bulk glasses of oxides and oxynitrides, this method's mean error, and its root-mean-square error in a change, were: density 1% low and 5% (45 cases); Young's modulus 18% low and 21% (29 cases); index 1% high and 3% (34 cases); dielectric constant κ 3% low and 37% (76 cases); Tauc gap 13% low and 23% (31 cases, and 1 with no value). Over amorphous materials of all sorts, they were 1% high and 2% for 50 bond lengths, and 1% high and 13% for 53 coordination numbers. No formation energy or thermal conductivity was compared.", "properties": {"density": {"bar": "met", "least_change_taken_as_resolved": "12%"}, "Young's modulus": {"bar": "missed, with an error in a change of 21% (23% among films), against a bar of 11% and 64% for predicting no change", "least_change_taken_as_resolved": "26%"}, "refractive index": {"bar": "missed, with an error in a change of 4.1% among films, against a bar of 3.5% and 19% for predicting no change", "least_change_taken_as_resolved": "7%"}, "dielectric constant κ": {"bar": "missed, with an error in a change of 37% (45% among films), against a bar of 15% and 90% for predicting no change", "least_change_taken_as_resolved": "57%"}, "Tauc gap": {"bar": "missed, with an error in a change of 23%, against a bar of 9% and 39% for predicting no change", "least_change_taken_as_resolved": "26%"}, "mean bond length": {"bar": "missed, with an error in a change of 2.7% among films, against a bar of 2% and 22% for predicting no change", "least_change_taken_as_resolved": "4%"}, "mean coordination number": {"bar": "missed, with an error in a change of 13% (15% among films), against a bar of 10% and 69% for predicting no change", "least_change_taken_as_resolved": "17%"}}}, "atoms_in_the_cell": {"Hf": 18, "La": 4, "O": 64, "Ti": 11}, "density_g_per_cm3": 7.51, "youngs_modulus_gpa": 136.48, "mean_coordination": 6.364, "mean_bond_length_angstrom": 2.12, "formation_energy_ev_per_atom": -3.627, "static_dielectric_constant": 23.01, "refractive_index": 2.196, "tauc_gap_ev": 4.372, "bulk_modulus_gpa": 123.474, "shear_modulus_gpa": 51.863, "electronic_dielectric_constant": 4.637, "hse06_gap_between_levels_at_gamma_ev": 4.144, "failures": [], "structure_from_the_learned_potential": {"cubic_cell_side_angstrom": 10.616, "positions_angstrom": {"Hf": [[8.863, 0.938, 8.226], [7.145, 9.65, 2.631], [0.479, 6.789, 4.545], [6.251, 7.01, 7.672], [10.05, 3.377, 5.978], [7.221, 10.161, 5.935], [1.087, 2.998, 3.369], [10.415, 2.983, 0.448], [7.867, 8.445, 10.218], [4.376, 0.674, 8.392], [6.853, 3.31, 7.166], [10.268, 7.944, 7.872], [4.521, 8.33, 10.183], [3.44, 5.674, 4.228], [1.88, 8.392, 1.921], [5.077, 4.384, 9.808], [2.818, 8.195, 7.125], [1.512, 5.21, 8.877]], "La": [[4.188, 1.214, 4.719], [0.157, 10.474, 5.021], [7.942, 2.853, 3.063], [7.642, 6.232, 4.737]], "O": [[1.114, 5.203, 0.361], [6.49, 7.73, 3.227], [5.93, 3.119, 0.62], [8.018, 10.568, 9.925], [3.014, 7.117, 0.55], [3.535, 4.099, 0.442], [10.029, 2.135, 4.353], [3.629, 8.303, 3.14], [6.7, 8.205, 6.148], [4.344, 7.17, 8.147], [10.307, 5.804, 8.219], [5.454, 6.315, 10.585], [4.587, 5.639, 2.407], [3.471, 4.784, 8.415], [10.462, 1.17, 9.544], [0.523, 4.572, 4.763], [8.779, 9.406, 1.437], [9.149, 1.553, 1.08], [8.394, 10.092, 4.237], [6.244, 8.603, 9.03], [6.154, 8.647, 0.935], [7.172, 5.144, 2.572], [6.807, 0.843, 1.87], [5.015, 2.824, 8.463], [9.877, 8.97, 9.648], [9.197, 4.596, 10.527], [0.912, 10.21, 1.25], [8.822, 9.782, 7.202], [2.832, 3.979, 2.877], [5.563, 0.25, 6.89], [7.865, 1.523, 6.487], [7.438, 2.161, 9.037], [6.824, 4.822, 8.881], [5.216, 2.869, 6.083], [10.135, 3.953, 2.216], [3.255, 4.133, 5.418], [9.572, 6.398, 3.243], [8.141, 6.812, 0.818], [1.072, 3.292, 9.538], [2.943, 1.66, 7.178], [5.332, 0.478, 10.138], [0.859, 8.636, 3.726], [3.273, 9.617, 0.806], [3.555, 9.476, 8.65], [2.617, 1.214, 9.675], [2.253, 6.783, 5.607], [8.962, 3.702, 7.738], [3.802, 1.505, 1.953], [1.295, 2.127, 1.507], [3.68, 9.314, 5.653], [6.603, 5.321, 6.594], [1.404, 3.675, 7.267], [8.228, 7.079, 8.579], [1.908, 1.386, 4.272], [1.57, 7.248, 8.491], [1.892, 6.328, 2.899], [5.53, 2.902, 3.426], [9.755, 7.243, 5.943], [10.575, 1.53, 7.017], [0.208, 7.449, 1.157], [8.242, 3.901, 5.215], [5.814, 10.105, 4.218], [4.905, 6.689, 5.074], [0.987, 9.168, 6.901]], "Ti": [[8.685, 5.141, 8.905], [2.666, 5.482, 1.333], [6.259, 6.459, 1.758], [6.783, 1.333, 0.043], [9.872, 10.444, 0.411], [1.311, 1.982, 8.292], [2.542, 0.726, 0.808], [9.783, 6.07, 1.455], [3.609, 3.479, 7.023], [4.516, 3.191, 2.023], [4.782, 8.431, 4.444]]}}, "structure_relaxed_by_dft": {"cubic_cell_side_angstrom": 10.555, "positions_angstrom": {"Hf": [[8.795, 0.946, 8.191], [7.078, 9.595, 2.6], [0.497, 6.744, 4.538], [6.206, 7.129, 7.58], [9.988, 3.332, 5.998], [7.179, 10.187, 5.851], [1.09, 3.016, 3.368], [10.391, 3.009, 0.416], [7.835, 8.435, 10.17], [4.343, 0.688, 8.331], [6.829, 3.275, 7.123], [10.151, 7.925, 7.803], [4.496, 8.324, 10.142], [3.462, 5.643, 4.18], [1.913, 8.332, 1.948], [4.968, 4.406, 9.694], [2.76, 8.142, 7.128], [1.403, 5.166, 8.718]], "La": [[4.153, 1.236, 4.689], [0.143, 10.41, 4.973], [7.947, 2.788, 3.053], [7.654, 6.176, 4.717]], "O": [[1.071, 5.19, 0.292], [6.496, 7.643, 3.211], [5.849, 3.095, 0.581], [7.982, 0.001, 9.935], [3.031, 7.067, 0.549], [3.488, 4.074, 0.423], [9.983, 2.143, 4.331], [3.657, 8.036, 3.23], [6.628, 8.23, 6.003], [4.318, 7.134, 8.139], [10.176, 5.721, 7.922], [5.481, 6.298, 10.481], [4.63, 5.531, 2.387], [3.38, 4.821, 8.275], [10.385, 1.208, 9.509], [0.461, 4.574, 4.754], [8.746, 9.341, 1.459], [9.175, 1.563, 1.143], [8.34, 10.142, 4.169], [6.215, 8.646, 8.957], [6.125, 8.619, 0.937], [7.206, 5.068, 2.528], [6.776, 0.857, 1.844], [4.811, 2.787, 8.44], [9.815, 8.961, 9.585], [9.196, 4.63, 10.382], [0.937, 10.17, 1.291], [8.721, 9.726, 7.167], [2.818, 3.985, 2.823], [5.502, 0.335, 6.778], [7.849, 1.529, 6.391], [7.189, 1.991, 8.856], [6.82, 4.512, 8.965], [5.172, 3.004, 6.06], [10.104, 3.984, 2.188], [3.135, 4.034, 5.294], [9.538, 6.411, 3.218], [8.111, 6.796, 0.825], [1.164, 3.257, 9.478], [2.891, 1.604, 7.092], [5.213, 0.4, 10.127], [0.921, 8.591, 3.729], [3.296, 9.55, 0.899], [3.507, 9.423, 8.613], [2.572, 1.141, 9.624], [2.263, 6.704, 5.612], [8.954, 3.48, 7.817], [3.8, 1.526, 1.972], [1.318, 2.158, 1.488], [3.706, 9.195, 5.668], [6.911, 5.395, 6.823], [1.34, 3.617, 7.184], [8.157, 7.06, 8.576], [1.897, 1.357, 4.2], [1.479, 7.202, 8.469], [1.87, 6.268, 2.883], [5.534, 2.88, 3.427], [9.667, 7.318, 5.847], [10.523, 1.459, 6.97], [0.251, 7.436, 1.145], [8.152, 3.86, 5.264], [5.748, 10.047, 4.157], [4.973, 6.527, 5.161], [0.966, 9.138, 6.875]], "Ti": [[8.568, 5.099, 8.773], [2.596, 5.437, 1.289], [6.276, 6.385, 1.737], [6.636, 1.323, 0.029], [9.829, 10.412, 0.464], [1.298, 1.904, 8.266], [2.545, 0.734, 0.849], [9.753, 6.052, 1.436], [3.501, 3.466, 6.95], [4.529, 3.221, 2.019], [4.832, 8.311, 4.514]]}}, "run_times": ["melt and quench on the learned potential PET-MAD-S 1.6 (with VASP's single points, to correct its pressure), 6 runs (97 to 102 atoms): 6,405 to 11,289 s each on 4 vCPUs (AMD EPYC).", "r²SCAN+rVV10 relaxation in VASP, 6 runs (97 to 102 atoms): 467 to 1,912 s each on 16 vCPUs (AMD EPYC, Intel Xeon).", "r²SCAN response to a field in VASP, 4 runs (97 to 102 atoms): 2,138 to 3,485 s each on 16 vCPUs (AMD EPYC).", "r²SCAN+rVV10 force constants in VASP, 4 runs (97 to 102 atoms): 800 to 1,478 s each on 16 vCPUs (AMD EPYC, Intel Xeon).", "r²SCAN+rVV10 elastic constants in VASP, 6 runs (97 to 102 atoms): 1,364 to 3,909 s each on 16 vCPUs (AMD EPYC, Intel Xeon).", "HSE06 levels in VASP, 4 runs (97 to 102 atoms): 436 to 562 s each on 16 vCPUs (AMD EPYC).", "r²SCAN optical spectrum in VASP, 4 runs (97 to 102 atoms): 836 to 1,193 s each on 16 vCPUs (AMD EPYC, Intel Xeon)."]}